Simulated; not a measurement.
{"material": "amorphous Ti₀.₆Y₀.₄O₁.₈ on monolayer WS₂", "family": "amorphous insulators on monolayer channels", "design": {"channel": "WS2", "host": "Ti", "guest": "Y", "share": 0.4, "nitrogen": 0}, "what": "one cell of amorphous Ti₀.₆Y₀.₄O₁.₈", "formula": "Ti21Y14O63", "method": "Quenched from the melt with the learned potential PET-MAD, which also gave the vibrations, and relaxed with its cell in r²SCAN (our DFT code). The gap with vibrations is from one snapshot, so its difference from the gap at rest is noisy. A gap is at Γ. It passes over one filled level for every 20 anions, and up to as many empty ones that are spread over fewer than ten atoms. The optical permittivity is from r²SCAN in VASP.", "check_against_measurements": {"summary": "This method failed its check, against 20 barriers for holes by photoemission on MoS₂ and WS₂ of one or more layers. A change of insulator was 1.31 eV off (root mean square), where 0.5 was allowed and predicting no change gives 1.28. The values were 1.0 eV off, and the worst, one each of TiO₂ and ZnO, 2.5 eV. Three changes of channel on silica were 0.95 eV off, against 0.57. Six conduction edges by internal photoemission were from 0.4 eV too low to 1.4 eV too high. These figures are from before hydrogen was tethered to the anions in the melt. The channel's gap, which the barrier for electrons subtracts, is unchecked, as are the density, the permittivity and the bonds.", "properties": {}}, "caveats": ["By our own rule, a cell is partly crystallised if its cations' strongest Bragg peak is over half a perfect crystal's. Glassy ones have 0.15 to 0.4 of it, and some lie between.", "The hybrid's gaps of these glasses can miss those of real films by about 2 eV either way. Silica's is 9.9 eV against a measured 8.9 (Afanas'ev and Stesmans, 2000)."], "quench_ps": 14.4, "partly_crystallised": false, "density_g_cm3": 4.242, "optical_permittivity_zz": 4.409, "gap_ev": {"r2scan": 3.703, "hse06": 4.973, "dielectric_dependent_pbe0": 5.511, "dielectric_dependent_pbe0_with_vibrations": 5.207}, "cations": {"Ti": {"anions_around": 5.429, "median_bond_angstrom": 1.927}, "Y": {"anions_around": 6.929, "median_bond_angstrom": 2.324}}, "largest_force_left_ev_angstrom": 0.044, "structure_from_learned_potential": {"lattice_angstrom": [[10.874, 0.0, 0.0], [0.0, 10.874, 0.0], [0.0, 0.0, 10.874]], "sites_fractional": [["Ti", 0.2213, 0.9333, 0.1301], ["Ti", 0.6917, 0.8493, 0.6147], ["Ti", 0.1449, 0.3968, 0.8687], ["Y", 0.2507, 0.4115, 0.3315], ["Y", 0.0372, 0.1748, 0.2773], ["O", 0.5462, 0.7556, 0.6704], ["O", 0.0874, 0.3183, 0.4151], ["Ti", 0.5569, 0.231, 0.3699], ["O", 0.1431, 0.9993, 0.2705], ["O", 0.7967, 0.6221, 0.2458], ["O", 0.2935, 0.0591, 0.0494], ["O", 0.4499, 0.7331, 0.3727], ["O", 0.5967, 0.3566, 0.89], ["Ti", 0.2936, 0.2372, 0.0527], ["O", 0.6621, 0.2785, 0.5017], ["O", 0.9355, 0.8486, 0.3879], ["O", 0.0727, 0.383, 0.6879], ["O", 0.5303, 0.6227, 0.1318], ["Y", 0.2915, 0.6438, 0.9092], ["O", 0.7727, 0.7, 0.6526], ["Y", 0.9547, 0.7587, 0.7165], ["O", 0.1436, 0.7524, 0.3277], ["Ti", 0.6946, 0.4282, 0.549], ["O", 0.4246, 0.3177, 0.3557], ["Y", 0.4585, 0.9383, 0.4145], ["O", 0.5136, 0.006, 0.9164], ["Y", 0.0106, 0.096, 0.9213], ["Ti", 0.7906, 0.2164, 0.156], ["O", 0.3754, 0.9144, 0.2288], ["O", 0.4503, 0.2329, 0.1106], ["O", 0.2768, 0.7626, 0.0906], ["O", 0.6869, 0.1416, 0.0485], ["O", 0.3182, 0.5763, 0.225], ["O", 0.0477, 0.0768, 0.4689], ["O", 0.1516, 0.7068, 0.7659], ["Y", 0.5365, 0.4235, 0.0718], ["Ti", 0.4277, 0.7347, 0.2119], ["O", 0.478, 0.562, 0.8767], ["O", 0.0374, 0.6182, 0.5696], ["O", 0.9691, 0.3896, 0.8909], ["Ti", 0.4559, 0.4051, 0.807], ["O", 0.4756, 0.1231, 0.5001], ["O", 0.7867, 0.4362, 0.7042], ["O", 0.944, 0.1811, 0.0905], ["Ti", 0.7511, 0.4718, 0.298], ["Ti", 0.1108, 0.9083, 0.4166], ["Y", 0.4635, 0.6077, 0.5284], ["Ti", 0.0914, 0.2592, 0.5677], ["O", 0.5876, 0.8361, 0.1784], ["O", 0.3695, 0.9769, 0.6833], ["Ti", 0.9002, 0.3229, 0.7441], ["O", 0.253, 0.2217, 0.5836], ["O", 0.0821, 0.8884, 0.6127], ["O", 0.6465, 0.3309, 0.2375], ["O", 0.8385, 0.4657, 0.4398], ["O", 0.2686, 0.4836, 0.7667], ["Y", 0.958, 0.6439, 0.3868], ["Y", 0.5049, 0.0359, 0.1126], ["O", 0.8443, 0.9326, 0.6307], ["O", 0.8314, 0.1166, 0.2856], ["O", 0.3006, 0.7073, 0.5978], ["O", 0.8382, 0.1887, 0.8241], ["O", 0.355, 0.3789, 0.9595], ["O", 0.615, 0.7724, 0.918], ["Ti", 0.9704, 0.0424, 0.6182], ["Y", 0.6722, 0.5978, 0.8058], ["Ti", 0.6687, 0.7192, 0.0691], ["O", 0.1688, 0.239, 0.9207], ["O", 0.5792, 0.0734, 0.2976], ["O", 0.6221, 0.9754, 0.7144], ["O", 0.3471, 0.8174, 0.8273], ["O", 0.7179, 0.5588, 0.012], ["O", 0.0736, 0.1084, 0.7266], ["O", 0.8979, 0.6782, 0.9005], ["O", 0.9389, 0.913, 0.8601], ["O", 0.143, 0.5164, 0.9876], ["O", 0.8575, 0.3833, 0.1841], ["Ti", 0.5052, 0.8785, 0.808], ["Ti", 0.942, 0.8147, 0.9987], ["Ti", 0.1635, 0.6516, 0.1961], ["Y", 0.6391, 0.1509, 0.8446], ["O", 0.0746, 0.5255, 0.2599], ["O", 0.2808, 0.4997, 0.5129], ["O", 0.5533, 0.4754, 0.6609], ["O", 0.4622, 0.2325, 0.7481], ["O", 0.1996, 0.2723, 0.1838], ["O", 0.6153, 0.5132, 0.4223], ["Ti", 0.1862, 0.5735, 0.6301], ["Ti", 0.3841, 0.138, 0.6345], ["O", 0.0753, 0.9331, 0.0451], ["Ti", 0.2476, 0.8462, 0.669], ["O", 0.9192, 0.2216, 0.598], ["Y", 0.7678, 0.9213, 0.2919], ["Y", 0.9328, 0.5231, 0.0486], ["O", 0.0269, 0.7017, 0.1013], ["O", 0.2645, 0.9122, 0.4851], ["O", 0.8071, 0.8376, 0.0979], ["O", 0.6541, 0.8727, 0.455]]}, "structure_after_r2scan": {"lattice_angstrom": [[11.172, 0.147, -0.056], [0.147, 10.328, -0.167], [-0.056, -0.167, 11.057]], "sites_fractional": [["Ti", 0.2253, 0.9266, 0.1339], ["Ti", 0.69, 0.8534, 0.6262], ["Ti", 0.1449, 0.3861, 0.8544], ["Y", 0.2551, 0.3842, 0.3124], ["Y", 0.0281, 0.152, 0.2661], ["O", 0.5534, 0.7646, 0.6868], ["O", 0.0887, 0.307, 0.3949], ["Ti", 0.5554, 0.2374, 0.3815], ["O", 0.1609, 0.9914, 0.2815], ["O", 0.7956, 0.6619, 0.2768], ["O", 0.3085, 0.0435, 0.0509], ["O", 0.4524, 0.71, 0.3698], ["O", 0.597, 0.3779, 0.8897], ["Ti", 0.2918, 0.2239, 0.0532], ["O", 0.6623, 0.2704, 0.5066], ["O", 0.9538, 0.8472, 0.3924], ["O", 0.0708, 0.399, 0.6765], ["O", 0.5523, 0.6027, 0.1385], ["Y", 0.2812, 0.6524, 0.8974], ["O", 0.7751, 0.7066, 0.6782], ["Y", 0.9582, 0.7651, 0.7221], ["O", 0.155, 0.7353, 0.3286], ["Ti", 0.7008, 0.4309, 0.5526], ["O", 0.4357, 0.3629, 0.3923], ["Y", 0.4646, 0.9264, 0.4131], ["O", 0.511, 0.0282, 0.9199], ["Y", 0.004, 0.1191, 0.9252], ["Ti", 0.7807, 0.2286, 0.1661], ["O", 0.3812, 0.8974, 0.2276], ["O", 0.4251, 0.2377, 0.157], ["O", 0.2691, 0.7527, 0.0842], ["O", 0.6632, 0.185, 0.056], ["O", 0.3246, 0.5582, 0.2134], ["O", 0.0506, 0.0771, 0.4671], ["O", 0.153, 0.7061, 0.7555], ["Y", 0.5441, 0.3902, 0.0863], ["Ti", 0.4316, 0.7094, 0.2125], ["O", 0.4604, 0.5796, 0.8579], ["O", 0.0354, 0.6286, 0.5654], ["O", 0.9786, 0.3666, 0.8844], ["Ti", 0.4451, 0.4077, 0.8215], ["O", 0.4551, 0.1288, 0.4869], ["O", 0.7908, 0.4381, 0.7021], ["O", 0.9282, 0.2039, 0.0924], ["Ti", 0.7407, 0.5011, 0.3072], ["Ti", 0.1194, 0.9006, 0.4215], ["Y", 0.4418, 0.5542, 0.5043], ["Ti", 0.0856, 0.2641, 0.5496], ["O", 0.5955, 0.8365, 0.19], ["O", 0.3834, 0.9756, 0.6732], ["Ti", 0.9015, 0.3109, 0.7335], ["O", 0.2375, 0.2123, 0.5898], ["O", 0.0896, 0.8985, 0.6188], ["O", 0.645, 0.3315, 0.2618], ["O", 0.8403, 0.466, 0.4312], ["O", 0.2705, 0.4654, 0.7643], ["Y", 0.9738, 0.6307, 0.3797], ["Y", 0.5096, 0.0285, 0.1194], ["O", 0.8462, 0.9395, 0.6319], ["O", 0.8301, 0.1058, 0.2761], ["O", 0.3117, 0.6826, 0.6085], ["O", 0.8268, 0.1902, 0.817], ["O", 0.3754, 0.3633, 0.9666], ["O", 0.5969, 0.7841, 0.928], ["Ti", 0.9712, 0.0433, 0.6134], ["Y", 0.6553, 0.5994, 0.8017], ["Ti", 0.6698, 0.7278, 0.0637], ["O", 0.1846, 0.2273, 0.9135], ["O", 0.5779, 0.0736, 0.3041], ["O", 0.6225, 0.9899, 0.7208], ["O", 0.339, 0.835, 0.8247], ["O", 0.7445, 0.5848, 0.9932], ["O", 0.0446, 0.1414, 0.7292], ["O", 0.9402, 0.6812, 0.9045], ["O", 0.9457, 0.9256, 0.8699], ["O", 0.1475, 0.5082, 0.9756], ["O", 0.822, 0.4123, 0.1718], ["Ti", 0.4979, 0.8922, 0.8059], ["Ti", 0.9492, 0.8242, 0.0055], ["Ti", 0.1657, 0.6398, 0.1895], ["Y", 0.6359, 0.1647, 0.8436], ["O", 0.0828, 0.5041, 0.2397], ["O", 0.2435, 0.4859, 0.4943], ["O", 0.5624, 0.4776, 0.6488], ["O", 0.4649, 0.2413, 0.7363], ["O", 0.181, 0.2515, 0.1658], ["O", 0.6258, 0.5298, 0.4316], ["Ti", 0.1735, 0.5593, 0.6269], ["Ti", 0.3806, 0.1432, 0.6283], ["O", 0.0761, 0.957, 0.061], ["Ti", 0.2569, 0.8388, 0.6633], ["O", 0.9149, 0.232, 0.5768], ["Y", 0.7694, 0.8951, 0.3025], ["Y", 0.9395, 0.5161, 0.0378], ["O", 0.0247, 0.705, 0.1174], ["O", 0.2716, 0.8956, 0.4907], ["O", 0.8061, 0.8441, 0.088], ["O", 0.6546, 0.87, 0.4659]]}, "run_times": ["r²SCAN and HSE06 on the channel in our DFT code, 2 runs (3 to 12 atoms): 22 to 28 s each on 16 vCPUs (AMD EPYC, Intel Xeon).", "melt, quench and vibrations of the glass with PET-MAD, 6 runs (98 atoms): 1,936 to 2,183 s each on 4 vCPUs (AMD EPYC).", "r²SCAN relaxation of the glass in our DFT code, 6 runs (98 atoms): 217 to 572 s each on 16 vCPUs (AMD EPYC, Intel Xeon).", "levels of the glass in our DFT code, once with HSE06 and twice with dielectric-dependent PBE0, 6 runs (98 atoms): 278 to 451 s each on 16 vCPUs (AMD EPYC).", "melt and quench of the film with PET-MAD, 16 runs (124 atoms): 1,839 to 3,782 s each on 4 vCPUs (AMD EPYC).", "relaxation of the sheet on the film with PET-MAD and D3, 16 runs (160 atoms): 332 to 733 s each on 4 vCPUs (AMD EPYC, Intel Xeon).", "r²SCAN+rVV10 relaxation of the stack in our DFT code, 16 runs (160 atoms): 65 to 120 s each on 16 vCPUs (AMD EPYC, Intel Xeon)."]}